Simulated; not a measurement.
{"formula": "Sr2MgPt4Sb3", "space_group": "P-4m2", "property": "Mössbauer parameters", "of": {"nucleus": "121Sb"}, "method": {"name": "r²SCAN", "program": "dft", "known_error": "In our tests its isomer shifts missed 16 measured ones by 0.5 mm/s on average, and its quadrupole couplings missed 83 measured ones of various elements, three of them Sb's, by 10% in the median."}, "notes": ["The parameters are for atoms at rest. Velocities are for the γ ray of 37.13 keV. The coupling is eQVzz, for the ground level's tabulated quadrupole moment Q of −543 mb (Stone, IAEA, INDC(NDS)-0833, 2021). A site's number counts its element's sites in the structure's order.", "The isomer shift is against InSb, from the density at the nucleus by a straight line that is fitted to the measured shifts of 16 sites. In our tests that line put InSb itself at +0.47 mm/s, and not at zero. How well it ranks similar crystals hasn't been tested.", "Spin–orbit coupling is left out, which can move the gradients at and beside Pt and Sb. In our tests it moved some heavy elements' by next to nothing, and Bi's in Bi₂Se₃ by over half."], "caution": "Some of these results are doubtful; see the notes after them.", "values": {"sites": {"Sb1": {"isomer_shift_mm_per_s": 2.02, "quadrupole_coupling_mm_per_s": 0.38}, "Sb2": {"isomer_shift_mm_per_s": 1.65, "quadrupole_coupling_mm_per_s": 0.2}}, "mean_isomer_shift_mm_per_s": 1.77}, "structure": {"cell": {"a": 4.599, "c": 10.737}, "sites": [["Sr", "2g", 0, 0.5, 0.2579], ["Mg", "1a", 0, 0, 0], ["Pt", "1c", 0.5, 0.5, 0.5], ["Pt", "1d", 0, 0, 0.5], ["Pt", "2g", 0, 0.5, 0.8728], ["Sb", "1b", 0.5, 0.5, 0], ["Sb", "2g", 0, 0.5, 0.6287]], "relaxed_in": "r²SCAN", "starting_structure": "a calculated one from the Alexandria database"}, "ground_state": {"method": "r²SCAN", "program": "dft", "energy_above_hull_meV_per_atom": 24, "magnetic_order": "none"}, "notes_on_the_results": {"notes": ["At Sb1, a coarser mesh of k-points changes the quadrupole coupling by 0.11 mm/s.", "So its gradient, in 10²¹ V/m², isn't given as a value: Vzz = −0.87 along c and η = 0.", "At Sb2, a coarser mesh of k-points changes the quadrupole coupling by 0.12 mm/s.", "So its gradient, in 10²¹ V/m², isn't given as a value: Vzz = −0.46 at right angles to c and η = 0.94.", "By Löwdin's projections, Sb1's valence shell holds 1.56 s and 3.75 p electrons, of which the p orbital along the axis of Vzz holds 1.21 electrons, and the two across it 1.27 each on average; Sb2's valence shell holds 1.52 s and 3.47 p electrons, of which the p orbital along the axis of Vzz holds 1.18 electrons, and the two across it 1.15 each on average. These counts move charge from anions to cations, so they compare only between sites with like neighbours, and to about 0.03 electron. In our tests an imbalance of under 0.2 electron followed the gradient poorly. In a few test crystals an s electron was worth about −19 mm/s of shift, and a p electron +1."]}, "run_times": {"this_property": ["r²SCAN single point with electric field gradients (10 atoms, 1,690 k-points): 34 s on 16 vCPUs (AMD EPYC).", "r²SCAN single point with electric field gradients (10 atoms, 784 k-points): 56 s on 4 vCPUs (AMD EPYC).", "r²SCAN single point (10 atoms, 384 k-points): 43 s on 4 vCPUs (AMD EPYC).", "Together these used 16 vCPU-minutes."]}}